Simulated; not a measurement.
{"formula": "Ca3P", "space_group": "Pnma", "property": "plasma frequency and Fermi velocity", "method": {"name": "r²SCAN+rVV10", "program": "The DFT code and BoltzTraP2 26.3.1", "known_error": "In our tests on 28 metals, its plasma frequencies missed the measured ones by 13% in the median and were mostly too high, most of all in the magnets Fe and FeSn, at 1.7 and 2.6 times the measured."}, "notes": ["BoltzTraP2 interpolated the bands from 216 irreducible k-points. The sums over the Fermi surface are at 300 K, without spin–orbit coupling. The plasma frequency is Drude's, unscreened. All electrons are taken to have one mean free path λ, which isn't calculated. Correlations that make electrons heavier are left out.", "These are the figures of the magnetic order that is given, and can change much with that order."], "caution": "Some of these results are doubtful; see the notes after them.", "structure": {"cell": {"a": 7.459, "b": 9.928, "c": 6.593}, "sites": [["Ca", "4c", 0.0461, 0.25, 0.1609], ["Ca", "8d", 0.1706, 0.0693, 0.6734], ["P", "4c", 0.3785, 0.25, 0.9338]], "relaxed_in": "r²SCAN+rVV10", "starting_structure": "a calculated one from the Alexandria database"}, "values": {"plasma_frequency_eV": 1.07, "rms_fermi_velocity_1e5_m_per_s": 2.21, "resistivity_times_mean_free_path_1e-16_ohm_m2": 101, "lowest_plasma_frequency_eV": 0.71, "highest_plasma_frequency_eV": 1.41, "resistivity_times_mean_free_path_along_best_axis_1e-16_ohm_m2": 63.5, "resistivity_times_mean_free_path_along_worst_axis_1e-16_ohm_m2": 217, "spin_polarisation_of_current_percent": 90}, "ground_state": {"method": "r²SCAN+rVV10", "program": "dft", "energy_above_hull_meV_per_atom": 93, "magnetic_order": "ferromagnetic", "kind_of_order_is_decided_in_this_method": false}, "notes_on_the_results": {"notes": ["The plasma frequency is 1.41 eV along b, 0.96 along a and 0.71 along c, with a root mean square of 1.07.", "The resistivity times λ is 63.5 × 10⁻¹⁶ Ω m² along b, 108 along a and 217 along c, with a harmonic mean of 101.", "The mean plasma frequency is 1.04 eV for the majority spin and 0.24 eV for the minority spin, which add in squares. In these sums the two spins have 0.26 and 0.01 states per eV and atom, with root-mean-square velocities of 2.19 and 2.81 × 10⁵ m/s. With one relaxation time, the current's spin polarisation is 90%, in favour of the majority spin.", "In this method it has few carriers, whose number rests on a slight overlap of the bands, so these figures are only rough.", "The remaining notes are on the crystal's structure and ground state.", "DFT often gives a metal weak moments that the real one lacks, so this one's may not be real."]}, "run_times": {"this_property": ["r²SCAN+rVV10 single point with band energies, 5 runs (16 atoms, 200 k-points, spin-polarised): from 44 s (bands at 39 k-points) to 1.9 min (bands at 320 k-points) on 16 vCPUs (Intel Xeon), summing to 5.7 min.", "BoltzTraP2, band interpolation and Boltzmann transport, 3 runs (16 atoms): from 3 s (14 bands, 39 irreducible k-points) to 5 s (14 bands, 216 irreducible k-points) on 4 vCPUs (AMD EPYC), summing to 11 s.", "Together these used 92 vCPU-minutes."]}}